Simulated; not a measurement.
{"material": "monolayer α-In₂Se₃ (octahedral In down) on HfTe₂", "family": "contacts to monolayer semiconductors", "design": {"channel": "octa-down-In2Se3", "contact": "HfTe2", "face": null}, "system": "monolayer α-In₂Se₃ (octahedral In down) on HfTe₂", "channel": "α-In₂Se₃ (octahedral In down)", "contact": "HfTe₂", "contact_structure": "1T", "contact_face": "(0001)", "method": "One unstrained sheet on a slab of the contact, relaxed in r²SCAN+rVV10 by our DFT code, with 0.1 eV of Gaussian smearing, from a structure that the learned potential PET-MAD had chosen and relaxed. The free sheet's HSE06 band edges, with spin–orbit shifts from r²SCAN in VASP, are placed by the electrostatic potential at the sheet's innermost atoms. The values are the cells' weighted mean.", "check_against_measurements": {"summary": "Against published spectra of 18 monolayers on clean conductors (such as those of Bruix et al.), hole barriers were 0.20 eV off (root mean square, and 0.64 at worst), and the change from one channel to another 0.13 eV off, while three monolayer transistors' electron barriers (Xing et al. and Liu et al.) were 0.16 to 0.63 eV under the calculated ones. The change from one contact to another is much less sure: in those spectra it was 0.23 eV off, no better than predicting no change (0.20), and in devices, mostly of thicker flakes that were calculated as one sheet, it was 0.34 eV off against 0.42, a gain that rests on one laboratory's series, with only 5 of 14 large calculated changes measured at half their size or more. One more measured contact gave no result, as its relaxation didn't settle. A later comparison, with one spectrum each of MoSSe, WSSe, PtTe₂, phosphorene, arsenene and PbI₂ (such as that of Sakano et al.), was worse: their hole barriers were 0.38 eV off (0.73 for phosphorene), and a change of channel 0.41 eV, against 0.73 for predicting none. Beyond those, only the dichalcogenides of Mo and W, PtSe₂, InSe and GaSe were compared. The other properties, the metallic compounds and most of the other contacts weren't.", "properties": {"electron barrier": {"bar": "missed, with an error of 0.23 eV in a change of contact in spectra, against 0.20 for predicting no change, though it met the bar in devices and, over all the spectra, for a change of channel", "least_change_taken_as_resolved": "0.45 eV"}, "hole barrier": {"bar": "missed, with an error of 0.23 eV in a change of contact in spectra, against 0.20 for predicting no change, though it met the bar in devices and, over all the spectra, for a change of channel", "least_change_taken_as_resolved": "0.45 eV"}}, "failed": {"a barrier's change between two contacts, against spectra": "an error in a change of 0.23 eV, against a bar of 0.40 and 0.20 for predicting no change, though it beat that against devices"}}, "limits": "This is an ideal, clean and static contact to an undoped sheet, unlike a metal that is evaporated straight onto one. The free sheet's edges are moved rigidly, which leaves out the contact's screening of the gap and the mixing of their states. Barriers read from transistors can be far lower. Only pure Fe, Co and Ni have spin, and no charge density wave is looked for, though a contact's free top layer can relax into one. The sheet can shift one thin slab's work function by up to about 0.3 eV.", "notes": ["its edges are moved with the potential at its middle, so once carriers enter a band that lies on one side, the barriers can be off by about 0.3 eV"], "definitions": "The electron barrier is the sheet's conduction edge less the Fermi level, and the hole barrier the Fermi level less its valence edge. The spacing is between the two facing planes of atoms. The work of separation parts the two without letting either relax.", "free_sheet": {"structure": "α", "lattice_A": [4.028, 4.028], "ionisation_energy_eV": 6.893, "electron_affinity_eV": 5.355}, "values": {"electron_barrier_eV": -0.133, "hole_barrier_eV": 1.671, "work_function_of_slab_underside_eV": 4.893, "vacuum_level_change_on_adding_sheet_eV": -0.951, "rigid_work_of_separation_J_per_m2": 0.284, "spacing_between_outer_planes_A": 3.302}, "cells": [{"contact_thickness": "2 layers", "contact_strains": [0.0131, 0.0131], "area_A2": 14.05, "weight": 0.67, "values": {"electron_barrier_eV": -0.133, "hole_barrier_eV": 1.671, "work_function_of_slab_underside_eV": 4.934, "vacuum_level_change_on_adding_sheet_eV": -1.002, "rigid_work_of_separation_J_per_m2": 0.301, "spacing_between_outer_planes_A": 3.197}, "largest_force_eV_per_A": 0.007, "structure_from_learned_potential": {"cell_A": [[4.028, 0.0, 0.0], [-2.014, 3.488, 0.0], [0.0, 0.0, 34.25]], "symbols": ["Se", "In", "Se", "In", "Se", "Te", "Hf", "Te", "Te", "Hf", "Te"], "positions_A": [[0.068, 2.373, 27.25], [0.068, 4.699, 26.014], [0.015, 4.672, 23.502], [2.011, 3.497, 21.83], [-0.002, 2.334, 20.519], [-0.004, 0.005, 17.314], [2.011, 1.16, 15.597], [-0.002, 2.329, 13.867], [0.0, 0.0, 10.449], [2.014, 1.163, 8.729], [0.0, 2.326, 7.0]]}, "structure_after_dft": {"cell_A": [[4.028, 0.0, 0.0], [-2.014, 3.488, 0.0], [0.0, 0.0, 34.25]], "symbols": ["Se", "In", "Se", "In", "Se", "Te", "Hf", "Te", "Te", "Hf", "Te"], "positions_A": [[0.028, 2.351, 27.212], [0.028, 4.676, 25.979], [0.024, 4.673, 23.463], [2.036, 3.509, 21.795], [0.022, 2.346, 20.471], [0.007, 0.008, 17.274], [2.02, 1.171, 15.556], [0.006, 2.333, 13.831], [0.0, 0.0, 10.554], [2.014, 1.163, 8.834], [0.0, 2.326, 7.11]]}}, {"contact_thickness": "2 layers", "contact_strains": [-0.0266, -0.0266], "area_A2": 168.6, "weight": 0.33, "values": {"electron_barrier_eV": -0.132, "hole_barrier_eV": 1.67, "work_function_of_slab_underside_eV": 4.809, "vacuum_level_change_on_adding_sheet_eV": -0.848, "rigid_work_of_separation_J_per_m2": 0.251, "spacing_between_outer_planes_A": 3.516}, "largest_force_eV_per_A": 0.003, "structure_from_learned_potential": {"cell_A": [[0.0, 13.953, 0.0], [-12.083, -6.976, 0.0], [0.0, 0.0, 34.888]], "symbols": ["Se", "In", "Se", "In", "Se", "Se", "In", "Se", "In", "Se", "Se", "In", "Se", "In", "Se", "Se", "In", "Se", "In", "Se", "Se", "In", "Se", "In", "Se", "Se", "In", "Se", "In", "Se", "Se", "In", "Se", "In", "Se", "Se", "In", "Se", "In", "Se", "Se", "In", "Se", "In", "Se", "Se", "In", "Se", "In", "Se", "Se", "In", "Se", "In", "Se", "Se", "In", "Se", "In", "Se", "Te", "Te", "Te", "Te", "Te", "Te", "Te", "Te", "Te", "Te", "Te", "Te", "Te", "Hf", "Hf", "Hf", "Hf", "Hf", "Hf", "Hf", "Hf", "Hf", "Hf", "Hf", "Hf", "Hf", "Te", "Te", "Te", "Te", "Te", "Te", "Te", "Te", "Te", "Te", "Te", "Te", "Te", "Te", "Te", "Te", "Te", "Te", "Te", "Te", "Te", "Te", "Te", "Te", "Te", "Te", "Hf", "Hf", "Hf", "Hf", "Hf", "Hf", "Hf", "Hf", "Hf", "Hf", "Hf", "Hf", "Hf", "Te", "Te", "Te", "Te", "Te", "Te", "Te", "Te", "Te", "Te", "Te", "Te", "Te"], "positions_A": [[-16.63, 4.775, 27.838], [-16.625, 7.106, 26.611], [-16.624, 7.097, 24.098], [-14.611, 5.949, 22.402], [-16.632, 4.78, 21.091], [-12.6, 4.781, 27.837], [-12.603, 7.104, 26.595], [-12.593, 7.107, 24.082], [-10.593, 5.936, 22.395], [-12.608, 4.782, 21.075], [-14.61, 8.257, 27.856], [-14.617, 10.594, 26.646], [-14.597, 10.599, 24.136], [-12.584, 9.448, 22.426], [-14.598, 8.294, 21.126], [-16.629, 11.755, 27.888], [-16.63, 14.08, 26.648], [-16.641, 14.099, 24.138], [-14.62, 12.943, 22.488], [-16.626, 11.758, 21.194], [-10.593, 8.272, 27.837], [-10.593, 10.593, 26.596], [-10.578, 10.605, 24.08], [-8.584, 9.432, 22.401], [-10.591, 8.268, 21.087], [-12.589, 11.762, 27.856], [-12.606, 14.086, 26.616], [-12.592, 14.101, 24.104], [-10.585, 12.931, 22.396], [-12.621, 11.79, 21.131], [-14.609, 15.255, 27.861], [-14.614, 17.571, 26.601], [-14.618, 17.586, 24.088], [-12.612, 16.419, 22.407], [-14.65, 15.253, 21.136], [-6.571, 8.276, 27.856], [-6.558, 10.59, 26.597], [-6.571, 10.607, 24.082], [-4.571, 9.443, 22.435], [-6.578, 8.241, 21.132], [-8.574, 11.757, 27.824], [-8.573, 14.086, 26.594], [-8.574, 14.076, 24.078], [-6.561, 12.916, 22.391], [-8.579, 11.757, 21.076], [-10.58, 15.248, 27.837], [-10.59, 17.573, 26.596], [-10.594, 17.571, 24.083], [-8.573, 16.388, 22.427], [-10.593, 15.254, 21.091], [-6.56, 15.232, 27.851], [-6.559, 17.572, 26.643], [-6.566, 17.559, 24.133], [-4.528, 16.402, 22.48], [-6.529, 15.25, 21.123], [-8.584, 18.734, 27.856], [-8.576, 21.055, 26.612], [-8.59, 21.061, 24.099], [-6.576, 19.883, 22.478], [-8.564, 18.706, 21.125], [0.003, 0.002, 17.657], [-0.934, 3.741, 17.624], [-3.73, 1.077, 17.629], [-6.496, -1.606, 17.668], [-9.277, -4.292, 17.663], [-1.839, 7.489, 17.62], [-4.638, 4.833, 17.582], [-7.432, 2.166, 17.632], [-10.216, -0.545, 17.665], [-2.773, 11.259, 17.654], [-5.543, 8.584, 17.621], [-8.339, 5.923, 17.628], [-11.136, 3.223, 17.657], [-1.549, 1.586, 15.845], [-2.458, 5.349, 15.814], [-5.27, 2.671, 15.821], [-8.049, -0.008, 15.87], [-10.83, -2.699, 15.865], [-3.376, 9.113, 15.839], [-6.184, 6.447, 15.815], [-8.981, 3.766, 15.847], [-11.747, 1.064, 15.857], [-4.33, -1.092, 15.861], [-7.11, -3.756, 15.864], [-9.91, 7.516, 15.86], [-0.606, 11.797, 15.865], [-2.163, -0.555, 14.05], [-3.087, 3.2, 14.023], [-5.889, 0.513, 14.046], [-8.664, -2.147, 14.06], [-11.454, -4.831, 14.05], [-4.006, 6.983, 14.019], [-6.82, 4.294, 14.024], [-9.588, 1.605, 14.052], [-0.273, 5.898, 14.04], [-4.948, 10.731, 14.049], [-7.748, 8.07, 14.042], [-10.532, 5.375, 14.05], [-1.21, 9.659, 14.047], [0.0, 0.0, 10.592], [-0.93, 3.756, 10.592], [-3.718, 1.073, 10.592], [-6.506, -1.61, 10.592], [-9.295, -4.293, 10.592], [-1.859, 7.513, 10.592], [-4.648, 4.83, 10.592], [-7.436, 2.147, 10.592], [-10.224, -0.537, 10.592], [-2.788, 11.27, 10.592], [-5.577, 8.586, 10.592], [-8.366, 5.903, 10.592], [-11.154, 3.22, 10.592], [-1.549, 1.61, 8.796], [-2.479, 5.366, 8.796], [-5.267, 2.683, 8.796], [-8.056, 0.0, 8.796], [-10.844, -2.683, 8.796], [-3.408, 9.123, 8.796], [-6.197, 6.44, 8.796], [-8.985, 3.756, 8.796], [-11.774, 1.073, 8.796], [-4.338, -1.073, 8.796], [-7.126, -3.756, 8.796], [-9.915, 7.513, 8.796], [-0.62, 11.806, 8.796], [-2.169, -0.537, 7.0], [-3.098, 3.22, 7.0], [-5.887, 0.537, 7.0], [-8.675, -2.147, 7.0], [-11.464, -4.83, 7.0], [-4.028, 6.976, 7.0], [-6.816, 4.293, 7.0], [-9.605, 1.61, 7.0], [-0.31, 5.903, 7.0], [-4.957, 10.733, 7.0], [-7.746, 8.05, 7.0], [-10.534, 5.366, 7.0], [-1.239, 9.66, 7.0]]}, "structure_after_dft": {"cell_A": [[0.0, 13.953, 0.0], [-12.083, -6.976, 0.0], [0.0, 0.0, 34.888]], "symbols": ["Se", "In", "Se", "In", "Se", "Se", "In", "Se", "In", "Se", "Se", "In", "Se", "In", "Se", "Se", "In", "Se", "In", "Se", "Se", "In", "Se", "In", "Se", "Se", "In", "Se", "In", "Se", "Se", "In", "Se", "In", "Se", "Se", "In", "Se", "In", "Se", "Se", "In", "Se", "In", "Se", "Se", "In", "Se", "In", "Se", "Se", "In", "Se", "In", "Se", "Se", "In", "Se", "In", "Se", "Te", "Te", "Te", "Te", "Te", "Te", "Te", "Te", "Te", "Te", "Te", "Te", "Te", "Hf", "Hf", "Hf", "Hf", "Hf", "Hf", "Hf", "Hf", "Hf", "Hf", "Hf", "Hf", "Hf", "Te", "Te", "Te", "Te", "Te", "Te", "Te", "Te", "Te", "Te", "Te", "Te", "Te", "Te", "Te", "Te", "Te", "Te", "Te", "Te", "Te", "Te", "Te", "Te", "Te", "Te", "Hf", "Hf", "Hf", "Hf", "Hf", "Hf", "Hf", "Hf", "Hf", "Hf", "Hf", "Hf", "Hf", "Te", "Te", "Te", "Te", "Te", "Te", "Te", "Te", "Te", "Te", "Te", "Te", "Te"], "positions_A": [[-16.632, 4.779, 27.81], [-16.623, 7.108, 26.581], [-16.628, 7.094, 24.067], [-14.61, 5.947, 22.38], [-16.627, 4.78, 21.053], [-12.602, 4.784, 27.817], [-12.602, 7.105, 26.574], [-12.598, 7.107, 24.06], [-10.592, 5.937, 22.38], [-12.605, 4.783, 21.048], [-14.612, 8.261, 27.827], [-14.615, 10.596, 26.612], [-14.602, 10.595, 24.1], [-12.586, 9.444, 22.396], [-14.598, 8.289, 21.085], [-16.63, 11.758, 27.849], [-16.631, 14.085, 26.617], [-16.638, 14.096, 24.105], [-14.614, 12.938, 22.454], [-16.626, 11.76, 21.146], [-10.594, 8.276, 27.812], [-10.592, 10.594, 26.566], [-10.581, 10.605, 24.05], [-8.587, 9.435, 22.369], [-10.592, 8.263, 21.053], [-12.59, 11.764, 27.821], [-12.605, 14.091, 26.587], [-12.589, 14.096, 24.073], [-10.581, 12.932, 22.364], [-12.615, 11.786, 21.088], [-14.61, 15.258, 27.831], [-14.613, 17.576, 26.578], [-14.619, 17.58, 24.064], [-12.608, 16.42, 22.385], [-14.642, 15.253, 21.098], [-6.572, 8.28, 27.823], [-6.558, 10.595, 26.568], [-6.573, 10.602, 24.051], [-4.566, 9.443, 22.405], [-6.576, 8.244, 21.094], [-8.576, 11.761, 27.793], [-8.575, 14.089, 26.563], [-8.572, 14.076, 24.046], [-6.56, 12.913, 22.36], [-8.577, 11.758, 21.034], [-10.581, 15.25, 27.809], [-10.592, 17.576, 26.575], [-10.591, 17.569, 24.061], [-8.572, 16.391, 22.393], [-10.593, 15.258, 21.052], [-6.562, 15.234, 27.817], [-6.56, 17.574, 26.61], [-6.566, 17.558, 24.098], [-4.531, 16.401, 22.442], [-6.531, 15.248, 21.079], [-8.584, 18.736, 27.828], [-8.579, 21.057, 26.587], [-8.59, 21.064, 24.073], [-6.573, 19.887, 22.452], [-8.564, 18.713, 21.089], [-0.006, 0.0, 17.573], [-0.946, 3.741, 17.55], [-3.736, 1.076, 17.552], [-6.503, -1.608, 17.589], [-9.288, -4.295, 17.584], [-1.849, 7.491, 17.543], [-4.648, 4.832, 17.513], [-7.44, 2.167, 17.558], [-10.226, -0.544, 17.587], [-2.78, 11.258, 17.571], [-5.552, 8.581, 17.548], [-8.352, 5.921, 17.549], [-11.146, 3.224, 17.573], [-1.558, 1.598, 15.766], [-2.472, 5.356, 15.742], [-5.277, 2.681, 15.749], [-8.057, 0.0, 15.797], [-10.842, -2.69, 15.791], [-3.39, 9.119, 15.762], [-6.192, 6.45, 15.743], [-8.987, 3.77, 15.768], [-11.76, 1.07, 15.78], [-4.339, -1.082, 15.783], [-7.12, -3.753, 15.791], [-9.918, 7.522, 15.779], [-0.616, 11.805, 15.779], [-2.173, -0.55, 13.985], [-3.099, 3.205, 13.964], [-5.897, 0.52, 13.987], [-8.673, -2.146, 14.003], [-11.464, -4.828, 13.989], [-4.017, 6.981, 13.961], [-6.825, 4.297, 13.965], [-9.597, 1.607, 13.992], [-0.288, 5.899, 13.982], [-4.957, 10.732, 13.989], [-7.752, 8.069, 13.982], [-10.538, 5.376, 13.985], [-1.221, 9.658, 13.983], [0.0, 0.0, 10.704], [-0.93, 3.756, 10.704], [-3.718, 1.073, 10.704], [-6.506, -1.61, 10.704], [-9.295, -4.293, 10.704], [-1.859, 7.513, 10.704], [-4.648, 4.83, 10.704], [-7.436, 2.147, 10.704], [-10.224, -0.537, 10.704], [-2.788, 11.27, 10.704], [-5.577, 8.586, 10.704], [-8.366, 5.903, 10.704], [-11.154, 3.22, 10.704], [-1.549, 1.61, 8.918], [-2.479, 5.366, 8.918], [-5.267, 2.683, 8.918], [-8.056, 0.0, 8.918], [-10.844, -2.683, 8.918], [-3.408, 9.123, 8.918], [-6.197, 6.44, 8.918], [-8.985, 3.756, 8.918], [-11.774, 1.073, 8.918], [-4.338, -1.073, 8.918], [-7.126, -3.756, 8.918], [-9.915, 7.513, 8.918], [-0.62, 11.806, 8.918], [-2.169, -0.537, 7.124], [-3.098, 3.22, 7.124], [-5.887, 0.537, 7.124], [-8.675, -2.147, 7.124], [-11.464, -4.83, 7.124], [-4.028, 6.976, 7.124], [-6.816, 4.293, 7.124], [-9.605, 1.61, 7.124], [-0.31, 5.903, 7.124], [-4.957, 10.733, 7.124], [-7.746, 8.05, 7.124], [-10.534, 5.366, 7.124], [-1.239, 9.66, 7.124]]}}], "notes_on_the_results": {"notes": ["the sheet is polar, so its ionisation energy and affinity are those of the side that faces the contact; on the free sheet's far side the vacuum level differs from that side's by −1.36 eV, in r²SCAN", "in the slab's own method the sheet's conduction edge lies at −0.26 eV from the Fermi level, so with 0.1 eV of smearing electrons enter that band and hold the Fermi level there; the electron barrier uses HSE06's edge with its spin–orbit shift, which lies at +0.13 eV from that one"]}, "run_times": ["starting structure from the learned potential PET-MAD, 2 runs (11 to 138 atoms): 19 to 46 s each on 16 vCPUs (AMD EPYC).", "r²SCAN+rVV10 relaxation in our DFT code (11 atoms): 53 s on 16 vCPUs (AMD EPYC).", "r²SCAN+rVV10 single point in our DFT code (11 atoms): 31 s on 16 vCPUs (AMD EPYC).", "r²SCAN+rVV10 single points on the whole and its two parts in our DFT code (11 atoms): 46 s on 16 vCPUs (AMD EPYC).", "r²SCAN+rVV10 relaxation in our DFT code (138 atoms): 2,640 s on 60 vCPUs (AMD EPYC).", "r²SCAN+rVV10 single point in our DFT code (138 atoms): 606 s on 60 vCPUs (AMD EPYC).", "r²SCAN+rVV10 single points on the whole and its two parts in our DFT code (138 atoms): 441 s on 60 vCPUs (AMD EPYC)."]}